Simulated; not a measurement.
{"formula": "LiIn", "space_group": "Fd-3m", "property": "relaxed structure and ground state", "method": {"name": "AM05", "program": "VASP 6.6.1", "in_general": "The crystal is relaxed with density functional theory in VASP, a plane-wave PAW code, using AM05, a GGA functional, with spin. DFT starts from a learned potential's guess (PET-MAD or PET-OMat) where that lies near the starting structure, and from the starting structure too where the guess goes far. A few collinear magnetic orders are tried wherever a moment survives, and the relaxation keeps the starting symmetry unless such an order lowers it. All this is at 0 K, for perfectly ordered crystals, without zero-point energy, spin–orbit coupling, a Hubbard U or long-range dispersion forces. VASP gives the energies, forces and stresses, and our own optimiser moves the atoms and the cell, with the stress corrected for the finite cutoff."}, "values": {"volume_Å3_per_atom": 19.58, "density_g_per_cm3": 5.16, "formation_energy_eV_per_atom": -0.276, "band_gap_eV": 0.0, "magnetic_order": "none"}, "structure": {"origin_choice": 2, "cell": {"a": 6.792}, "sites": [["Li", "8a", 0.125, 0.125, 0.125], ["In", "8b", 0.375, 0.375, 0.375]], "relaxed_in": "AM05", "starting_structure": "a measured one from the Crystallography Open Database", "before_relaxation": {"space_group": "Fd-3m", "origin_choice": 2, "cell": {"a": 6.786}, "sites": [["Li", "8a", 0.125, 0.125, 0.125], ["In", "8b", 0.375, 0.375, 0.375]]}}, "measured": ["Measured at an unlisted temperature: a = 6.786 Å (Zeitschrift für Physikalische Chemie, Abteilung B: Chemie der Elementarprozesse, Aufbau der Materie 20, 245, 1933; COD 1539527). Cells that old were often given in kX units, and so may be 0.2% too short. The relaxed volume is 0.3% larger."], "notes_on_the_results": {"notes": ["Relaxed LiIn: space group Fd-3m, 4 atoms in the primitive cell, 19.58 Å³ per atom, 5.16 g/cm³", "Neighbours: Li has 10 In (4 at 2.94 and 6 at 3.40 Å) and 4 Li at 2.94 Å. In has 10 Li (4 at 2.94 and 6 at 3.40 Å) and 4 In at 2.94 Å.", "Formation energy: −0.276 eV per atom, from bcc Li (space group Im-3m) and tetragonal In (space group I4/mmm).", "Magnetism: no moments survive from a start with parallel spins.", "Band gap (AM05): none, so it is a metal. Its electrons could fill whole bands, but these overlap the next by at least 0.75 eV. The density of states at the Fermi level, averaged over about 0.1 eV, is 0.19 per eV per atom."]}, "run_times": {"this_calculation": ["VASP, AM05 single point (4 atoms, 4×4×4 k-mesh, spin-polarised, light settings): 12 s on 16 vCPUs (Intel Xeon).", "The learned potential PET-OMat, finite-difference Hessian to precondition DFT's relaxation, 2 runs (4 atoms): 7 to 9 s each on 4 vCPUs (AMD EPYC).", "VASP, AM05 relaxation, 2 runs (4 atoms, 3 steps): 27 s (6×6×6 k-mesh) and 54 s (11×11×11 k-mesh) on 16 vCPUs (AMD EPYC).", "VASP, AM05 single point with band energies (4 atoms, 8×8×8 k-mesh, bands at 68 k-points): 27 s on 16 vCPUs (AMD EPYC).", "Together these used 33 vCPU-minutes."]}}